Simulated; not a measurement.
{"title": "A matched pair for the selective deposition of Mo: Mo(NtBu)₂(NMe₂)₂, with SiMe₃(NMe₂) as the inhibitor, on TiN(100) and on Al₂O₃", "precursor": "Mo(NtBu)₂(NMe₂)₂ [bis(tert-butylimido)bis(dimethylamido)molybdenum]", "inhibitor": "SiMe₃(NMe₂) [(dimethylamino)trimethylsilane]", "co-reactant": "H₂ [hydrogen]", "series": ["Selective deposition: each precursor, after SiMe₃(NMe₂) [(dimethylamino)trimethylsilane], on two surfaces. The first is bare TiN(100), and the second is amorphous Al₂O₃ with 7.2 OH per nm²", "Selective deposition: Mo(NtBu)₂(NMe₂)₂ [bis(tert-butylimido)bis(dimethylamido)molybdenum], after each inhibitor, on two surfaces. The first is bare TiN(100), and the second is amorphous Al₂O₃ with 7.2 OH per nm²"], "method": "Plane-wave PAW DFT, on periodic slabs. Learned potentials quenched any glass and proposed the poses and paths, and r²SCAN+rVV10 refined the lowest, so it gives the structures, bond lengths and charges. The other functionals' energies are single points on those structures, with hybrids only where the slab has a gap. A lower pose or path may exist, and only a few sorts of first reaction were searched. On a layer those were up to three sorts at what is left of the surface, and one attack on the inhibitor.", "known_errors": "Such calculations failed our test of whether they predict a measured selectivity. A kinetic rule, which we fixed beforehand, turned their energies into a call of growth on one surface, on the other, or with no selectivity. It was right for 22 of 50 published cases (44%), where always saying “no selectivity” is right for 25. Of the 25 selective cases it got 6 and had 3 backwards, and it called 9 of the other 25 selective. Where all the functionals agreed it was right for 19 of 38. On 24 further cases it got 11, as does that same guess. This tests the slabs, the energies and that rule together, and says nothing of any one energy's accuracy. The simpler comparisons of rates that are given here weren't tested themselves, and neither they nor the methods' agreement should be read as a forecast of whether or where a film grows. Each surface is one small, ideal patch, which is taken to stay as it is. A rate is that of the most reactive site that was found, however scarce, so a face with few such sites can seem as reactive as one with many. Steps, grain boundaries, dirt, later reactions, the precursor's decomposition in the gas and the growth of nuclei are left out, so a ratio of first steps' rates isn't a film's selectivity. This method's transition states missed our check against measurements: r²SCAN+rVV10 put 18 of 19, mostly of small molecules on silicon and metals, lower against the gas than experiments do, and was off by 0.38 eV on average (76% of their mean size, or 3.7 decades in a rate at 250 °C), and rev-vdW-DF2 by 0.30 eV (59%). A second check judged r²SCAN+rVV10's mean errors by pass marks that we fixed beforehand. Its measurements are mostly of small molecules, and its desorptions mostly of weakly bound ones, near 200 K. The 55 free-energy barriers to desorption from metals were 22% off, mostly too high, which passes, but is no better than guessing one value for all (rev-vdW-DF2 was 30% off, mostly too low, and misses). Without Au and Ag r²SCAN+rVV10's error is 32%, which would miss. The 31 on bare oxides and graphite were 18% off, which passes (rev-vdW-DF2 was 29% off, and misses). The 20 prefactors of desorption were 1.5 decades off, mostly too high, which only just passes, but is no better than guessing one value for all. The 16 free-energy barriers to a first reaction on metals were 26% off, mostly too low, which misses (rev-vdW-DF2 was 26% off, mostly too low, and misses). The 14 free-energy barriers to a layer's decomposition on metals were 51% off, mostly too high, which misses, and is no better than guessing one value for all (rev-vdW-DF2 was 50% off, and misses). The worst was four times too high, in a perfect layer that left its fragments no free site, and 3 more layers gave no value. The 10 chances that a precursor reacts at a collision were 4.2 decades off, too high in 8, which misses, and is no better than guessing one value for all (rev-vdW-DF2 was 4.0 decades off, too high in 8, and misses). About half of those references are our estimates from the dose that saturates a face, whereas the calculation is for its best site. The 12 chances that H₂ or CH₄ reacts at a collision with a metal were 1.6 decades off, too high in 12, which passes (rev-vdW-DF2 was 1.0 decades off, too high in 10, and passes). The 43 full layers' densities were 27% off, which misses. On metals the outcome was right for 42 of 43 molecules that react on heating, and 18 of 27 that leave whole, which misses. Another 5 of its slowest cases hadn't ended. No rate was checked for a precursor of Mo, Ru or Hf, on a native oxide, or for any precursor on a layer. The Al₂O₃ slab isn't in its lowest form. The values here count from the slab as it was prepared, unless they say otherwise.", "definitions": "Energies are electronic ones, in eV, with no zero-point term. A binding energy, a top and a reaction energy count from the surface and the molecule apart, and are negative where they lie lower. A reaction's top is its highest saddle, or what stands in for one, and its products may lie higher still. Its barrier is that top above the whole molecule's bound state, as it's given. No barrier was searched between that state and the gas or a path's start, so the desorption barrier is taken as the binding's size. A reaction's values are those of the site where its path was followed, and its product may lie lower at another. A table of the fastest reaction's rates takes each method's own fastest at each temperature. Where an earlier saddle is given, though, it does lie between the gas and the bound state, and the top is the highest after it. But on a layer each reaction's way in from the gas was followed too, and gives the top where it's the harder step. A layer's loss counts from the intact layer, with any co-reactant apart. It's that of one of the better-held molecules, so a weaker one may go sooner, and the last ones later. A method that has no value for it is given r²SCAN+rVV10's in the fates. Those and the uptakes are a freshly dosed layer's, before any co-reactant. A star marks what is bound to the surface, and ·H a molecule or ligand that has taken up a hydrogen.", "rates": {"about": "Rates are by transition-state theory, from each named method's energies on r²SCAN+rVV10's structures, with a value for each temperature. The spread is the range of the methods' logarithms. rev-vdW-DF2 and optB88-vdW are close kin, so their agreement shows little. Gases are ideal, with their translation, rigid rotation, symmetry number and spin. Calculated vibrations are r²SCAN+rVV10's harmonic ones, of the whole molecule and of the surface's light atoms that it engages. A small imaginary one counts as real, and any under 50 cm⁻¹ is raised to that. Estimated vibrations come from a rule of ours, which turns a gas's rigid motions into soft vibrations and is fitted to calculated ones, so their prefactors are only typical ones. On 919 calculated states, most of them outside that fit, it misses the free energy's thermal part by 12% on average (about 13-fold in a rate at 280 °C), and by far more with bulky ligands, so it's shifted to match a like calculated state where there is one. For a bulky precursor that is bonded or reacting on an insulator's layer, that shift instead comes from fits of ours to how tightly its structure is held, made on about 4,000 calculated states. With each face left out in turn, they miss those states' thermal part by 5% on average (about threefold in a rate at 250 °C). They're less sure in the most crowded states, and at a top that is no saddle. Every site is taken to cover 0.2 nm², to match the calculated one, to ignore its neighbours and to trap each molecule that strikes it while it's empty. Desorption follows from that by detailed balance. Where an earlier saddle lies between the gas and the bound molecule, desorption has to cross that too. “At once” marks a constant over kT/h, about 10¹³ s⁻¹, where this theory fails and no spread is given. A reaction's rate is how fast an unreacted site is converted for good, if that were its only reaction. A product can fall back until its by-product leaves, or until a further step uses it up, which is assumed to take a second. Only the time that a site spends unreacted is counted, so a rate can exceed that step's. A layer's group that leaves as a molecule counts as lost only once it's in the gas. An H atom that splits off an arriving molecule on a metal is assumed not to return. The rate includes the wait for a molecule, so it can't exceed the collisions, and methods that all reach that limit may still differ on the barrier. Tunnelling, other conformers and a weakly bound molecule's free gliding are left out, so the spread isn't the whole error. These are single steps on an ideal face, and not rates of growth.", "celsius": [150, 250, 350], "pressures_Pa": {"precursor": 10, "inhibitor": 100, "co-reactant": 100}}, "surfaces": {"TiN(100)": {"is": "bare TiN(100)", "work_function_eV": {"r²SCAN+rVV10": 2.78}}, "Al₂O₃": {"is": "amorphous Al₂O₃ with 7.2 OH per nm²", "note": "This is one patch of 1.1 nm² of one glass, whose sites differ from each other and from other patches'.", "slab's_band_edges_from_the_vacuum_eV": {"r²SCAN+rVV10": {"highest_filled": -6.72, "lowest_empty": -2.13}, "HSE06-D3(BJ)": {"highest_filled": -7.6, "lowest_empty": -1.92}}}}, "precursor_on_the_clean_surfaces": {"TiN(100)": {"cell": "1.78 nm², 160 atoms before the gas, 3×3 k-points and 510 eV", "whole_molecule": {"held_by": "4 bonds between its N and the face's Ti and 1 bond between its Mo and the face's N", "shortest_distances_Å": {"its N to the face's Ti": 1.93, "its Mo to the face's N": 2.06}, "its_most_stretched_bond": "Mo–N, by 16%", "bader_charge_of_the_bound_molecule_e": -1.49, "binding_energy_eV": {"r²SCAN+rVV10": -4.38, "rev-vdW-DF2": -3.51, "optB88-vdW": -3.94, "spread": "0.87 eV (20%)"}, "vibrations": "calculated", "desorption": {"log10_prefactor_per_second_at_250_C": 24.7, "log10_rate_constant_per_second": {"r²SCAN+rVV10": [-26.5, -16.7, -10.1], "rev-vdW-DF2": [-16.2, -8.3, -3.0], "optB88-vdW": [-21.3, -12.5, -6.5], "spread": [10.3, 8.4, 7.1]}}}, "fastest_reaction_by_r²SCAN+rVV10_at_250_C": {"equation": "Mo(NtBu)₂(NMe₂)₂ → Mo(NtBu)₂(NMe₂)* + NMe₂*", "doubts": ["Some of these results are doubtful; see the notes after them."], "sort": "scission of its Mo–NMe₂ bond", "lengths_at_its_top_Å": {"Mo–N, parting": 3.7}, "bader_charge_of_the_gas's_atoms_at_its_end_e": -1.53, "reaction_energy_eV": {"r²SCAN+rVV10": -4.17, "rev-vdW-DF2": -3.3, "optB88-vdW": -3.75, "spread": "0.87 eV (21%)"}, "vibrations": "calculated", "log10_prefactor_per_second_at_250_C": 13.6, "notes_on_the_results": {"doubts": ["By r²SCAN+rVV10 at 250 °C its product mostly falls back, so its rate rests on the assumed further step, and would be higher if that is quicker."]}}, "other_reactions": [{"equation": "Mo(NtBu)₂(NMe₂)₂ → C₁₂H₂₉MoN₄* + H*, by C–H scission, with the H going to the face's N", "doubts": ["Some of these results are doubtful; see the notes after them."], "r²SCAN+rVV10": {"reaction_energy_eV": -2.49}, "notes_on_the_results": {"doubts": ["At 250 °C its product mostly falls back.", "Its product is only a shoulder just past the saddle, and no settled form of it was found."]}}]}, "Al₂O₃": {"cell": "2.22 nm², 222 atoms before the gas, 1×1 k-points and 540 eV", "doubts": ["Some of these results are doubtful; see the notes after them."], "whole_molecule": {"held_by": "1 bond between its N and the face's Al, 1 bond between its Mo and the face's O and 2 hydrogen bonds between its N and the face's H", "shortest_distances_Å": {"its N to the face's Al": 1.97, "its Mo to the face's O": 2.08, "its N to the face's H": 1.49}, "its_most_stretched_bond": "Mo–N, by 13%", "bader_charge_of_the_bound_molecule_e": 0.0, "binding_energy_eV": {"r²SCAN+rVV10": -1.76, "rev-vdW-DF2": -1.32, "optB88-vdW": -1.71, "HSE06-D3(BJ)": -1.75, "ωB97M-V": -1.79, "spread": "0.47 eV (27%)"}, "vibrations": "calculated", "desorption": {"log10_prefactor_per_second_at_250_C": 24.6, "log10_rate_constant_per_second": {"r²SCAN+rVV10": [4.5, 8.3, 10.9], "rev-vdW-DF2": [9.7, 12.3, 12.8], "optB88-vdW": [5.0, 8.7, 11.3], "HSE06-D3(BJ)": [4.5, 8.3, 10.9], "ωB97M-V": [4.1, 8.0, 10.7], "spread": [5.6, 4.3, 2.1]}}}, "fastest_reaction_by_r²SCAN+rVV10_at_250_C": {"equation": "O–H* + Mo(NtBu)₂(NMe₂)₂ → O–Mo(NtBu)₂(NMe₂)* + HNMe₂ (one of its paths)", "doubts": ["Some of these results are doubtful; see the notes after them."], "sort": "exchange of its NMe₂ with the face's O–H", "lengths_at_its_top_Å": {"O–H, parting": 1.17, "H–N, forming": 1.35, "Mo–O, forming": 2.63}, "reaction_energy_with_the_by_product_in_the_gas_eV": {"r²SCAN+rVV10": -0.85, "rev-vdW-DF2": -0.6, "optB88-vdW": -0.92, "HSE06-D3(BJ)": -1.03, "ωB97M-V": -0.97, "spread": "0.43 eV (51%)"}, "the_same_with_the_product_settled_to_a_lower_form_which_the_rates_do_not_use_eV": {"r²SCAN+rVV10": -1.72, "rev-vdW-DF2": -1.39, "optB88-vdW": -1.73, "HSE06-D3(BJ)": -1.85, "ωB97M-V": -1.95, "spread": "0.56 eV (33%)"}, "desorption_barrier_of_the_by_product_eV": {"r²SCAN+rVV10": 1.52, "rev-vdW-DF2": 1.4, "optB88-vdW": 1.54, "HSE06-D3(BJ)": 1.38, "ωB97M-V": 1.65, "spread": "0.27 eV (18%)"}, "vibrations": "calculated", "log10_prefactor_per_second_at_250_C": 15.0, "notes_on_the_results": {"doubts": ["Another proposed path, which might be lower, came to nothing in DFT."]}}, "other_reactions": [{"equation": "O–H* + Mo(NtBu)₂(NMe₂)₂ → O–Mo(NtBu)(NHtBu)(NMe₂)₂*", "doubts": ["Some of these results are doubtful; see the notes after them."], "r²SCAN+rVV10": {"earlier_saddle_on_the_way_to_the_bound_molecule_eV": -1.51, "reaction_energy_eV": -1.77}, "notes_on_the_results": {"doubts": ["At 250 °C its product mostly falls back.", "Its product is only a shoulder just past the saddle, and no settled form of it was found.", "Its path starts from a form in which a proton has moved. The one way there that DFT traced has a saddle above the rest of its path, at about -1.51 eV in r²SCAN+rVV10. The bound molecule lies behind that too, so it counts in the rate from the gas, but not in the barrier from there. Another way might be lower."]}}, {"equation": "O–H* + Mo(NtBu)₂(NMe₂)₂ → O–Mo(NtBu)₂(NMe₂)* + HNMe₂ (one of its paths)", "doubts": ["Some of these results are doubtful; see the notes after them."], "r²SCAN+rVV10": {"reaction_energy_with_the_by_product_in_the_gas_eV": -0.19, "the_same_with_the_product_settled_to_a_lower_form_which_the_rates_do_not_use_eV": -1.03}, "notes_on_the_results": {"doubts": ["No barrier was found.", "Its rate has the by-product leave before the product takes its settled form. If the two go together, the reaction may last more readily than its rate says, by up to 2.6 decades in r²SCAN+rVV10 at 250 °C."]}}], "notes_on_the_results": {"doubts": ["One of the face's protons moved to, or well towards, another atom under the bound molecule. The binding includes that, and no barrier to it was searched for.", "D3's coefficients for Mo switch near these structures, by a step of about 0.13 eV for each such atom, so HSE06-D3(BJ)'s values are less sure."]}}}, "inhibitor_on_the_clean_surfaces": {"TiN(100)": {"cell": "1.16 nm², 104 atoms before the gas, 3×3 k-points and 510 eV", "whole_molecule": {"held_by": "1 bond between its N and the face's Ti", "shortest_distances_Å": {"its N to the face's Ti": 2.53}, "its_most_stretched_bond": "Si–N, by 3%", "bader_charge_of_the_bound_molecule_e": -0.07, "binding_energy_eV": {"r²SCAN+rVV10": -1.21, "rev-vdW-DF2": -0.98, "optB88-vdW": -1.16, "spread": "0.23 eV (19%)"}, "vibrations": "calculated", "desorption": {"log10_prefactor_per_second_at_250_C": 19.3, "log10_rate_constant_per_second": {"r²SCAN+rVV10": [6.1, 8.7, 10.4], "rev-vdW-DF2": [8.9, 10.9, 12.2], "optB88-vdW": [6.8, 9.2, 10.8], "spread": [2.8, 2.2, 1.8]}}}, "fastest_reaction_by_r²SCAN+rVV10_at_250_C": {"equation": "SiMe₃(NMe₂) → C₅H₁₄NSi* + H*, by C–H scission, on the face's metal atoms", "doubts": ["Some of these results are doubtful; see the notes after them."], "sort": "scission of one of its C–H bonds on the face's metal atoms", "lengths_at_its_top_Å": {"C–H, parting": 1.67}, "bader_charge_of_the_gas's_atoms_at_its_end_e": -1.1, "vibrations": "calculated", "log10_prefactor_per_second_at_250_C": 12.3, "notes_on_the_results": {"doubts": ["By r²SCAN+rVV10 at 250 °C its H could return within a second, so its rate holds only if that H is carried off."]}}, "other_reactions": [{"equation": "SiMe₃(NMe₂) → C₅H₁₄NSi* + H*, by C–H scission, with the H going to the face's N", "notes_on_the_results": {"doubts": ["At 250 °C its product mostly falls back."]}}, {"equation": "SiMe₃(NMe₂) → SiMe₃* + NMe₂*", "notes_on_the_results": {"doubts": ["At 250 °C its product mostly falls back."]}}]}, "Al₂O₃": {"cell": "1.11 nm², 111 atoms before the gas, 1×1 k-points and 540 eV", "whole_molecule": {"held_by": "1 bond between its N and the face's Al", "shortest_distances_Å": {"its N to the face's Al": 2.11}, "its_most_stretched_bond": "Si–N, by 6%", "bader_charge_of_the_bound_molecule_e": 0.01, "binding_energy_eV": {"r²SCAN+rVV10": -1.18, "rev-vdW-DF2": -1.04, "optB88-vdW": -1.27, "HSE06-D3(BJ)": -1.15, "ωB97M-V": -1.3, "spread": "0.26 eV (22%)"}, "vibrations": "calculated", "desorption": {"log10_prefactor_per_second_at_250_C": 20.1, "log10_rate_constant_per_second": {"r²SCAN+rVV10": [7.9, 10.2, 11.8], "rev-vdW-DF2": [9.6, 11.6, 12.9], "optB88-vdW": [6.8, 9.4, 11.1], "HSE06-D3(BJ)": [8.2, 10.5, 12.0], "ωB97M-V": [6.4, 9.1, 10.8], "spread": [3.2, 2.5, 2.1]}}}, "fastest_reaction_by_r²SCAN+rVV10_at_250_C": {"equation": "O–H* + SiMe₃(NMe₂) → O–SiMe₃* + HNMe₂", "doubts": ["Some of these results are doubtful; see the notes after them."], "sort": "exchange of its NMe₂ with the face's O–H", "lengths_at_its_top_Å": {"O–H, parting": 1.99, "H–N, forming": 1.04, "Si–O, forming": 2.71}, "reaction_energy_with_the_by_product_in_the_gas_eV": {"r²SCAN+rVV10": -1.04, "rev-vdW-DF2": -0.95, "optB88-vdW": -1.1, "HSE06-D3(BJ)": -1.12, "ωB97M-V": -1.07, "spread": "0.17 eV (16%)"}, "desorption_barrier_of_the_by_product_eV": {"r²SCAN+rVV10": 0.86, "rev-vdW-DF2": 0.82, "optB88-vdW": 0.94, "HSE06-D3(BJ)": 0.86, "ωB97M-V": 0.81, "spread": "0.13 eV (15%)"}, "vibrations": "calculated", "log10_prefactor_per_second_at_250_C": 13.1, "notes_on_the_results": {"doubts": ["Its saddle is very loose, or another motion's."]}}, "other_reactions": [{"equation": "SiMe₃(NMe₂) → SiMe₃* + NMe₂*", "notes_on_the_results": {"doubts": ["At 250 °C its product mostly falls back."]}}]}}, "inhibitor_layers": {"TiN(100)": {"form": "a layer of SiC₅H₁₄N from SiMe₃(NMe₂), held by C–Ti and N–Ti bonds (SiMe₃(NMe₂) → SiC₅H₁₄N* + ½ H₂)", "doubts": ["Some of these results are doubtful; see the notes after them."], "molecules_in_the_cell": 4, "molecules_per_nm2": 2.2, "height_Å": 5.5, "bonds_to_the_face": {"C–Ti": {"for_each_molecule": 1.0, "mean_Å": 2.22}, "N–Ti": {"for_each_molecule": 1.0, "mean_Å": 2.41}}, "share_of_the_face_hidden_from_above": 0.92, "widest_opening_from_above_Å": 1.5, "widest_opening_with_one_missing_Å": 5.3, "energy_of_adding_the_first_eV": {"r²SCAN+rVV10": -0.99, "rev-vdW-DF2": -0.67, "optB88-vdW": -0.88, "spread": "0.32 eV (32%)"}, "notes_on_the_results": {"doubts": ["By r²SCAN+rVV10 this form wouldn't be taken up in 100 s at 100 Pa and then stay for a second, between 100 and 300 °C, so the layer may not form.", "The program warned of the cell with 1 molecule (density in vacuum).", "The program warned of the cell with 2 molecules (density in vacuum).", "The program warned of the cell with 3 molecules (density in vacuum).", "The program warned of the cell with 4 molecules (density in vacuum).", "The program warned of the cell with 5 molecules (density in vacuum).", "The program warned of the layer with a hole (density in vacuum)."]}}, "Al₂O₃": {"form": "a layer of SiC₃H₉ from SiMe₃(NMe₂), held by Si–O bonds, in place of some of the face's H (SiMe₃(NMe₂) + H* → SiC₃H₉* + C₂H₇N)", "molecules_in_the_cell": 3, "molecules_per_nm2": 2.7, "height_Å": 3.8, "bonds_to_the_face": {"Si–O": {"for_each_molecule": 1.0, "mean_Å": 1.63}}, "share_of_the_face_hidden_from_above": 0.8, "widest_opening_from_above_Å": 3.7, "widest_opening_with_one_missing_Å": 4.5, "face's_protons_left_in_the_cell": {"O–H": 5}, "energy_of_adding_the_first_eV": {"r²SCAN+rVV10": -1.11, "rev-vdW-DF2": -0.98, "optB88-vdW": -1.13, "HSE06-D3(BJ)": -1.21, "ωB97M-V": -1.12, "spread": "0.23 eV (21%)"}, "loss_by_heat": {"equation": "C₃H₉OSi* + H* → C₃H₁₀OSi", "note": "In r²SCAN+rVV10 its top is crossed far faster than this, and the rate is set by the escape of what leaves.", "reaction_energy_with_the_by_product_adsorbed_eV": {"r²SCAN+rVV10": 0.43, "rev-vdW-DF2": 0.39, "optB88-vdW": 0.38, "HSE06-D3(BJ)": 0.45, "ωB97M-V": 0.38, "spread": "0.07 eV (16%)"}, "reaction_energy_with_the_by_product_in_the_gas_eV": {"r²SCAN+rVV10": 1.61, "rev-vdW-DF2": 1.56, "optB88-vdW": 1.82, "HSE06-D3(BJ)": 1.65, "ωB97M-V": 1.65, "spread": "0.26 eV (16%)"}, "vibrations": "calculated", "log10_rate_per_molecule_per_second": {"r²SCAN+rVV10": [0.8, 4.3, 6.6], "rev-vdW-DF2": [1.3, 4.7, 7.0], "optB88-vdW": [-1.7, 2.3, 5.0], "HSE06-D3(BJ)": [0.3, 3.9, 6.3], "ωB97M-V": [0.2, 3.8, 6.3], "spread": [3.0, 2.4, 2.0]}}, "loss_by_H₂": {"equation": "C₃H₉OSi* + H₂ → C₃H₁₀OSi + H*", "reaction_energy_with_the_by_product_in_the_gas_eV": {"r²SCAN+rVV10": 2.01, "rev-vdW-DF2": 1.84, "optB88-vdW": 2.13, "HSE06-D3(BJ)": 1.99, "ωB97M-V": 2.03, "spread": "0.29 eV (14%)"}, "vibrations": "calculated", "log10_rate_per_molecule_per_second": {"r²SCAN+rVV10": [-19.6, -15.1, -12.1], "rev-vdW-DF2": [-19.2, -14.9, -11.9], "optB88-vdW": [-20.4, -15.8, -12.7], "HSE06-D3(BJ)": [-19.1, -14.8, -11.8], "ωB97M-V": [-21.3, -16.5, -13.3], "spread": [2.2, 1.7, 1.5]}}}}, "precursor_on_a_full_layer": {"TiN(100)": "It wasn't calculated, since this layer isn't shown to stay at any of these temperatures, by any of the methods.", "Al₂O₃": {"note": "These take the layer as given, though r²SCAN+rVV10 doesn't show it to stay at 150 or 250 or 350 °C.", "cell": "1.11 nm², with 147 atoms in the slab and its layer, 1×1 k-points and a cutoff of 540 eV", "doubts": ["Some of these results are doubtful; see the notes after them."], "not_searched": ["The clean face's reaction O–H* + Mo(NtBu)₂(NMe₂)₂ → O–Mo(NtBu)(NHtBu)(NMe₂)₂* wasn't searched here."], "whole_molecule": {"held_by": "no bond or hydrogen bond, going by distances", "shortest_distances_Å": {"its H to the face's H": 1.92}, "height_of_its_Mo_above_the_undisturbed_layer's_highest_heavy_atom_Å": 1.9, "bader_charge_of_the_bound_molecule_e": 0.0, "binding_energy_eV": {"r²SCAN+rVV10": -0.89, "rev-vdW-DF2": -0.81, "optB88-vdW": -1.29, "HSE06-D3(BJ)": -1.0, "ωB97M-V": -1.05, "spread": "0.48 eV (54%)"}, "vibrations": "estimated", "desorption": {"log10_prefactor_per_second_at_250_C": 19.7, "log10_rate_constant_per_second": {"r²SCAN+rVV10": [10.5, 12.3, "at once"], "rev-vdW-DF2": [11.4, 13.0, "at once"], "optB88-vdW": [5.7, 8.4, 10.2], "HSE06-D3(BJ)": [9.1, 11.1, 12.5], "ωB97M-V": [8.6, 10.7, 12.1], "spread": [5.7, 4.6, null]}}}, "fastest_reaction_by_r²SCAN+rVV10_at_250_C": {"equation": "O–[C₃H₉Si]* + Mo(NtBu)₂(NMe₂)₂ → O–Mo(NtBu)₂(NMe₂)* + [C₃H₉Si]NMe₂, where the inhibitor's group is in square brackets", "doubts": ["Some of these results are doubtful; see the notes after them."], "sort": "an attack across the Si–O bond that anchors the inhibitor", "lengths_at_its_top_Å": {"Si–O, parting": 1.72, "Si–N, forming": 2.36, "Mo–O, forming": 2.67}, "reaction_energy_with_the_by_product_in_the_gas_eV": {"r²SCAN+rVV10": 0.78, "rev-vdW-DF2": 0.86, "optB88-vdW": 0.69, "HSE06-D3(BJ)": 0.81, "ωB97M-V": 0.71, "spread": "0.17 eV (22%)"}, "vibrations": "estimated", "log10_prefactor_per_second_at_250_C": 8.8, "notes_on_the_results": {"doubts": ["Other bonds changed too, or an inhibitor was pushed up, and the energies include that."]}}, "other_reactions": [{"equation": "O–H* + Mo(NtBu)₂(NMe₂)₂ → O–Mo(NtBu)₂(NMe₂)* + HNMe₂", "doubts": ["Some of these results are doubtful; see the notes after them."], "r²SCAN+rVV10": {"reaction_energy_with_the_by_product_in_the_gas_eV": 0.85}, "notes_on_the_results": {"doubts": ["Other bonds changed too, or an inhibitor was pushed up, and the energies include that."]}}], "notes_on_the_results": {"doubts": ["The bound precursor comes within 2.4 Å of its periodic image, so its energy includes that contact."]}}}, "precursor_on_a_layer_with_one_molecule_missing": {"TiN(100)": "It wasn't calculated, since this layer isn't shown to stay at any of these temperatures, by any of the methods.", "Al₂O₃": {"note": "These take the layer as given, though r²SCAN+rVV10 doesn't show it to stay at 150 or 250 or 350 °C.", "cell": "1.11 nm², with 135 atoms in the slab and its layer, 1×1 k-points and a cutoff of 540 eV", "doubts": ["Some of these results are doubtful; see the notes after them."], "not_searched": ["The clean face's reaction O–H* + Mo(NtBu)₂(NMe₂)₂ → O–Mo(NtBu)(NHtBu)(NMe₂)₂* wasn't searched here."], "whole_molecule": {"held_by": "hydrogen bonding of its N to the face's H", "shortest_distances_Å": {"its N to the face's H": 2.07}, "height_of_its_Mo_above_the_undisturbed_layer's_highest_heavy_atom_Å": 0.8, "bader_charge_of_the_bound_molecule_e": 0.03, "binding_energy_eV": {"r²SCAN+rVV10": -1.11, "rev-vdW-DF2": -0.99, "optB88-vdW": -1.51, "HSE06-D3(BJ)": -1.22, "ωB97M-V": -1.27, "spread": "0.52 eV (47%)"}, "vibrations": "estimated", "desorption": {"log10_prefactor_per_second_at_250_C": 19.7, "log10_rate_constant_per_second": {"r²SCAN+rVV10": [7.8, 10.1, 11.6], "rev-vdW-DF2": [9.3, 11.3, 12.6], "optB88-vdW": [3.1, 6.3, 8.4], "HSE06-D3(BJ)": [6.5, 9.0, 10.7], "ωB97M-V": [5.9, 8.6, 10.4], "spread": [6.2, 5.0, 4.2]}}}, "other_reactions": [{"equation": "O–[C₃H₉Si]* + Mo(NtBu)₂(NMe₂)₂ → O–Mo(NtBu)₂(NMe₂)* + [C₃H₉Si]NMe₂, where the inhibitor's group is in square brackets", "r²SCAN+rVV10": {"reaction_energy_with_the_by_product_in_the_gas_eV": 0.0}}], "notes_on_the_results": {"doubts": ["The bound precursor comes within 2.6 Å of its periodic image, so its energy includes that contact."]}}}, "comparison": {"about": "These are calculated steps on ideal slabs, and no forecast of whether or where a film grows, even where the methods agree. A rule that we built on such steps called 22 of 50 published cases of selective deposition rightly (44%), where always saying “no selectivity” gets 25. What follows comes from the same states as the rates above. The precursor's uptake is how often an empty site gains it for at least a second. Where the bound molecule stays that long, every collision is assumed to count, less any that a calculated saddle before that state turns back. Otherwise it's the collisions times the chance of its likeliest reaction that leaves its central atom there. It has a range where a product can fall back or carry that atom off, or where the whole molecule, if it ignored its neighbours, would fill most sites but leaves within a second, as the further step that uses that state up takes a second or no time. Where r²SCAN+rVV10 has a by-product leave within that second, its calculated exit is the further step, and gives no range. By our own criterion the inhibitor stays where a lone molecule takes the layer's form within 100 s at 100 Pa, and then can't return to the gas within a second. A form that loses an H to a metal, or an acidic one to a bare metallic nitride's N or a metal's adsorbed O (whose hop to the metal is assumed), stays instead unless it's over 0.2 eV uphill in free energy, with that H adsorbed or gone as H₂ at 0.1 Pa, and always where we lack the H's energy. The layer is then taken to be complete, unless heat removes one of its molecules, or takes one over the top of a scission on a metal (other than a β hydrogen's), within a second, which may only thin it, and the precursor then has no rate. Nor has it where a form that wouldn't last crosses such a top, or loses one of two fragments other than H, sooner than it returns to the gas. Otherwise, where no form stays the surface is taken to be clean, though a few molecules may still break there, and where only another form does, whose layer wasn't calculated, the precursor has no rate. A layer is full by our own cut-off on what a further molecule gains, and a missing molecule's site is as it was before the inhibitor came. Further bonds, cross-links and reactions of a molecule's leftover ligands are left out, and only a few sorts of loss were searched. A form that has given off a by-product is assumed not to return, though on a hydroxylated oxide it might, by taking a neighbouring OH's proton.", "the_inhibitor's_fate": {"TiN(100)": {"r²SCAN+rVV10": ["reacts too slowly to stay", "reacts too slowly to stay", "reacts too slowly to stay"], "rev-vdW-DF2": ["reacts too slowly to stay", "reacts too slowly to stay", "reacts too slowly to stay"], "optB88-vdW": ["reacts too slowly to stay", "reacts too slowly to stay", "reacts too slowly to stay"]}, "Al₂O₃": {"r²SCAN+rVV10": ["thins or decomposes", "thins or decomposes", "thins or decomposes"], "rev-vdW-DF2": ["thins or decomposes", "thins or decomposes", "thins or decomposes"], "optB88-vdW": ["stays", "thins or decomposes", "thins or decomposes"], "HSE06-D3(BJ)": ["thins or decomposes", "thins or decomposes", "thins or decomposes"], "ωB97M-V": ["thins or decomposes", "thins or decomposes", "thins or decomposes"]}}, "log10_of_the_precursor's_uptake_on_TiN(100)_over_that_on_Al₂O₃": {"without the inhibitor": {"r²SCAN+rVV10": [0.0, 0.0, 0.6], "rev-vdW-DF2": [0.2, "0.3 to 1.6", "1.8 to 2.8"], "optB88-vdW": [0.0, 0.0, 0.2], "spread": [0.2, 1.6, 2.6]}}, "at_250_C": {"the inhibitor": "By r²SCAN+rVV10, on TiN(100) the inhibitor reacts too slowly to stay, and on Al₂O₃ it thins or decomposes. On TiN(100) the inhibitor would react in about 10^4.5 s, so a longer dose or a slightly lower barrier would leave some of it. On Al₂O₃ heat removes a better-held molecule of the layer in about 10^-4 s (C₃H₉OSi* + H* → C₃H₁₀OSi, +1.6 eV). What that leaves can differ from the calculated gap.", "without the inhibitor": "By r²SCAN+rVV10, on TiN(100) the precursor binds by 4.4 eV and stays, and is assumed to be taken up at every collision, which is an upper limit, as any barrier on its way in is left out. On Al₂O₃ the precursor is taken up by reacting (O–H* + Mo(NtBu)₂(NMe₂)₂ → O–Mo(NtBu)₂(NMe₂)* + HNMe₂ (one of its paths)), at about 10^4 s⁻¹. Its calculated uptake is within tenfold on the two by r²SCAN+rVV10 and optB88-vdW, but left undecided between the two by rev-vdW-DF2. It's over 1 s⁻¹ on both by all 3 methods."}}, "run_times": {"about": "Measured hours of all the calculations that this pair draws on, most of which other records share. A card is a GPU.", "programs": ["dft", "dft", "PET-MAD-S 1.6.0", "dft-python", "simple-dftd3 1.7"], "r²SCAN+rVV10": {"core_hours": 2323.7}, "rev-vdW-DF2": {"core_hours": 126.94}, "optB88-vdW": {"core_hours": 117.74}, "HSE06-D3(BJ)": {"core_hours": 14.5, "card_hours": 0.26}, "ωB97M-V": {"core_hours": 89.43, "card_hours": 0.6}, "searches, and other runs": {"core_hours": 956.24, "card_hours": 0.37}}}